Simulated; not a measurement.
{"defect": "Ti in place of Hf", "place": "0.8 Å into the monoclinic HfO₂ from interface 2, monoclinic HfO₂(001) over amorphous SiO₂", "stack": "monoclinic HfO₂(001) on amorphous SiO₂", "series": ["an impurity on one Hf site of monoclinic HfO₂ (at atom Hf4) in a stack of monoclinic HfO₂(001) on amorphous SiO₂, by its element"], "model": "The clean cell has 267 atoms and is 11.5 × 11.6 Å in the plane. It repeats 13 Å of monoclinic HfO₂ and 14 Å of amorphous SiO₂, with no vacuum. The periodic stack has 13 Å of monoclinic HfO₂(001), at its own lattice, and 14 Å of amorphous SiO₂, with two abrupt interfaces and no hydrogen. The glass was melted and quenched between the crystal's faces, with springs to keep the crystal whole, on the learned potential NEP89, and then annealed on the learned potential PET-MAD, while a restraint kept the layers from polarising along the normal. This one was chosen from 8 that r²SCAN relaxed, by their energies, gaps, built-in fields and odd coordinations. r²SCAN aged it by keeping whichever of 377 local disturbances lowered it, and relaxed its atoms and its period. It is one model of many possible local structures.", "method": "Plane-wave PAW DFT in our DFT code, with waves that fade out about a cutoff of 510 eV and end at 561, the one k-point (¼, ¼, ¼) and 0.01 eV of Gaussian smearing. The meta-GGA r²SCAN and the screened hybrid HSE06 each relaxed all the atoms, at a fixed lattice. The learned potential PET-MAD, which knows no charge, relaxed 42 starts near this site and proposed 14 forms. Rough neutral single points, and then the relaxed states' orbitals, suggested which charges could be stable with the Fermi level between about -0.6 and 6.9 eV on HSE06's scale below. No charge past ±4 was tried, nor past ±2 in a cell that differs from the clean one only by an O atom or an added H. r²SCAN relaxed the likeliest forms, and some that were built by rule, with the charge 0, −1, −2, −3 or −4. In each charge that it held, it also relaxed any new form among the lowest two that another learned potential found from those forms and 32 or more distortions. That search had two rounds, whose starts and forms are counted together, repeats included. The second had more and other distortions, and handed up to twice as many forms to r²SCAN. HSE06 relaxed the lowest of them and further starts, with the charge 0, −1 or −2. Each charge's lowest state was then solved again, in every functional, with a free spin and a search for lower electronic states. A charge counts only if it stays at the defect. Its periodic images are removed by this study's own solution of Komsa and Pasquarello's model, with a Gaussian charge and a fitted dipole between layers of calculated permittivity, lined up at the far atoms. As a check, HSE06 relaxed each state again in a cell of twice the area, without that search. A layer's band edges are calculated apart, in the same functional on a k-mesh, and lined up by the potential at its inner atoms. They are the bulk material's, and lack a thin layer's confinement, though a monolayer's are those of the lone sheet. A crystal's have r²SCAN's shift from spin–orbit coupling, which nothing else has, and a glass's lie in the tails of its bands. No energy has vibrations or temperature.", "known_errors": "Against 10 measured levels of dangling bonds at Si and SiC under SiO₂, HSE06 was 0.58 eV off on average (28% of the gap). That failed our check, as it did no better between like cases than predicting no change. On Si its +1/0 levels were on average 0.31 eV too low (28%), and its 0/−1 levels 0.13 eV too high (12%). On SiC those of a C adatom over a second-layer C, which may not be the measured centre, were 2.01 eV too high (62%). Against 46 measured levels of main-group defects in bulk crystals, placed in the middle of such stacks' channels, HSE06 gave a value for 43, and was 0.13 eV off on average (7% of the gap). That missed our marks, but beat predicting no change between like cases. Against 24 measured levels of transition metals placed likewise, HSE06 was 0.18 eV off on average (13% of the gap). That passed our check. Against 9 measured levels in insulators, which are less surely assigned, HSE06 gave a value for 7, and was 0.54 eV off on average (8% of the insulator's calculated gap), mostly too low. That missed our marks, but beat predicting no change between like cases. Against 36 measured valence offsets at insulators, HSE06 was 0.73 eV off on average (36% of their size), mostly too low. That missed our marks, but beat predicting no change between like cases. HSE06's isotropic hyperfine couplings were a median of 22% from 9 measured ones. That missed our marks, but beat predicting no change between like cases. This stack's HSE06 barrier for holes from monoclinic HfO₂ into amorphous SiO₂, as a mean over its interfaces, is 0.44 eV (43%) under the median of 2 laboratories' measurements. A 4×4 k-mesh moved r²SCAN's formation energies of seven defects by up to 0.03 eV (about 1%) in a stack on Si that is 12 Å wide, and a Si vacancy's by 0.18 eV (about 5%) in one of 11 Å. The search for forms had one round unless the method says two, and it can miss a lower one, above all in a glass. After one round, a harder search put some charge over 0.1 eV lower in r²SCAN in 18 of 70 random defects, by 0.55 eV on average (19% of those formation energies) and up to 1.3. After two, a third round did so in 8 of 50 others, by 0.47 eV on average (23% of those formation energies) and up to 1.0. A state with fewer than two unpaired electrons had our DFT code's light search for lower electronic states, and its standard one lowered none of 180 such states. In 139 defects, VASP's r²SCAN levels on the same structures differed by 0.02 eV on average (0.8% of the first layer's HSE06 gap).", "notes": ["In HSE06 the search found a lower electronic state for charge −2, whose energy is given without a relaxation of its own.", "In r²SCAN the search found a lower electronic state for charge −2, whose energy is given without a relaxation of its own.", "At a level outside the gap of monoclinic HfO₂, one of the two charges would in time give its carrier to those bands. It stays at the defect here, since this thin cell's gap is wider or its own atoms hold it.", "In HISS charge −2 has another spin than in HSE06."], "conventions": "Edges, levels and orbitals count from each functional's own valence edge of monoclinic HfO₂, where that layer comes nearest to the defect. A formation energy has the Fermi level there, and exchanges atoms with hcp Ti and hcp Hf. A solid element has its r²SCAN structure, a dense k-mesh, and no spin unless it's Cr, Mn, Fe, Co or Ni. A hybrid's energy for a metal is a doubtful zero, as the program often warned there of an unstable state, and its search lowered Co and Ni by 0.1 to 0.3 eV an atom. Atoms keep their numbers in the clean stack. The near atoms' places count from the defect's centre, with z across the layers. Each is at its periodic image nearest that, so a bond may cross the cell's edge. An IAO charge is an atom's charge in our DFT code's intrinsic atomic orbitals. A distortion includes any shift of whole layers against each other, which so small a cell can exaggerate.", "the_site_in_the_clean_stack_in_HSE06": {"atoms": [{"atom": "Hf4", "bonds_angstrom": ["O 1.932", "O 1.947", "O 2.048", "O 2.155", "O 2.272", "O 2.478", "O 2.699"], "iao_charge": 1.6}]}, "band_edges_eV": {"HSE06": {"monoclinic HfO₂": {"valence": 0.0, "conduction": 5.68}, "amorphous SiO₂": {"valence": -0.61, "conduction": 6.86}}, "HISS": {"monoclinic HfO₂": {"valence": 0.0, "conduction": 6.51}, "amorphous SiO₂": {"valence": -0.67, "conduction": 7.87}}, "TASK": {"monoclinic HfO₂": {"valence": 0.0, "conduction": 5.51}, "amorphous SiO₂": {"valence": -0.54, "conduction": 7.96}}, "r²SCAN": {"monoclinic HfO₂": {"valence": 0.0, "conduction": 4.58}, "amorphous SiO₂": {"valence": -0.5, "conduction": 5.86}}, "G₀W₀ from HSE06, in the bulk crystal, on HSE06's scale, with no like correction to the defect's levels": {"known_error": "G₀W₀'s edges aren't shown to be better than the hybrids'. It has no vertex terms or vibrations, its gap of Si is 1.41 eV, or 26% over the 1.12 measured at room temperature, and a start from r²SCAN made seven crystals' gaps 6 to 15% narrower.", "monoclinic HfO₂": {"valence": -0.84, "conduction": 5.76}}}, "lowest held charges as the Fermi level rises through the gap of monoclinic HfO₂": {"HSE06": ["0", "−1"], "HISS": ["0", "−1"], "TASK": ["0", "−1"], "r²SCAN": ["0", "−1"]}, "charge_transition_levels": [{"charges": "0/−1", "eV": {"HSE06": 4.55, "HISS": 4.81, "TASK": 4.43, "r²SCAN": 4.09}, "against monoclinic HfO₂": {"in the gap": ["HSE06", "HISS", "TASK", "r²SCAN"]}, "in_HSE06": {"both_charges_can_be_the_lowest": true, "mass_weighted_distortion_angstrom_root_u": 2.4, "from the edges of monoclinic HfO₂, eV": {"over_valence": 4.55, "under_conduction": 1.13}, "from the edges of amorphous SiO₂, eV": {"over_valence": 5.16, "under_conduction": 2.31}, "at the fixed atoms of charge 0": {"vertical_level_eV": 5.79, "relaxation_energy_eV": 1.24}, "at the fixed atoms of charge −1": {"vertical_level_eV": 3.21, "relaxation_energy_eV": 1.34}, "eV in a cell of twice the area": 4.55}}, {"charges": "−1/−2", "eV": {"HSE06": 6.37, "HISS": 7.17, "TASK": 6.38, "r²SCAN": 5.46}, "against monoclinic HfO₂": {"over the conduction edge": ["HSE06", "HISS", "TASK", "r²SCAN"]}, "in_HSE06": {"both_charges_can_be_the_lowest": true, "mass_weighted_distortion_angstrom_root_u": 11.6, "note": "The two charges differ in their bonds, so the distortion and any relaxation energy include that rebonding, which may have a barrier.", "from the edges of monoclinic HfO₂, eV": {"over_valence": 6.37, "under_conduction": -0.69}, "from the edges of amorphous SiO₂, eV": {"over_valence": 6.99, "under_conduction": 0.49}, "at the fixed atoms of charge −2": {"vertical_level_eV": 4.63, "relaxation_energy_eV": 1.75}, "eV in a cell of twice the area": 6.35}}], "U = E(q+1) + E(q−1) − 2E(q), in eV, by q": {"−1": {"HSE06": 1.82, "HISS": 2.36, "TASK": 1.95, "r²SCAN": 1.37}}, "charge_states": [{"charge": "0", "formation_energy_eV": {"HSE06": 1.26, "HISS": 1.33, "r²SCAN": 1.39}, "in_HSE06": {"net_spin_moment_mu_B": 0, "atoms": [{"atom": "Ti268", "bonds_angstrom": {"O131": 1.735, "O203": 1.782, "O126": 1.923, "O209": 2.021, "O120": 2.406}, "iao_charge": 1.56}], "new_bonds_angstrom": {"O120–Ti268": 2.41, "O126–Ti268": 1.92, "O131–Ti268": 1.74, "O203–Ti268": 1.78, "O209–Ti268": 2.02}, "largest_move_of_a_host_atom_angstrom": {"within 5 Å": 0.19, "beyond": 0.05}, "localised_orbitals": [{"eV": 5.44, "spin": "both", "filling": 0.0, "share_on_the_near_atoms": 0.96, "largest_shares": {"Ti268": 0.74}}, {"eV": 5.5, "spin": "both", "filling": 0.0, "share_on_the_near_atoms": 0.93, "largest_shares": {"Ti268": 0.69}}, {"eV": 5.58, "spin": "both", "filling": 0.0, "share_on_the_near_atoms": 0.91, "largest_shares": {"Ti268": 0.6}}], "included_correction_for_periodic_images_eV": 0.0, "near_atoms_angstrom": {"Ti268": [0.0, 0.0, 0.0], "O131": [1.71, 0.3, -0.12], "O203": [-0.25, -0.6, -1.66], "O126": [-0.05, -1.7, 0.9], "O209": [-0.81, 1.72, -0.68], "O120": [-0.42, 1.58, 1.76], "O137": [-2.65, -0.1, -0.72], "Si180": [-2.31, 1.38, -1.25], "O101": [-2.13, -0.5, 2.03], "Si188": [-0.5, -1.61, -2.86], "Hf7": [3.13, 1.26, 0.86], "O99": [2.18, 0.83, 2.64], "O143": [2.45, -2.57, -0.53], "Hf9": [-1.29, 3.28, 0.72], "Hf8": [1.01, -3.52, 0.55], "Hf14": [-1.1, -2.09, 2.85], "O125": [2.15, 2.98, 1.05]}}, "change of HSE06's formation energy in a cell of twice the area, eV": 0.0, "higher_forms_without_the_electronic_search": {"r²SCAN": [{"eV_higher": 0.8, "net_spin_moment_mu_B": 0, "new_bonds_angstrom": {"O120–Ti268": 1.98, "O126–Ti268": 1.89, "O131–Ti268": 1.71, "Si180–O203": 1.71, "O203–Ti268": 2.26, "O209–Ti268": 2.05}, "broken_bonds_angstrom": {"Si180–O217": 2.65}}, {"eV_higher": 0.86, "net_spin_moment_mu_B": 0, "new_bonds_angstrom": {"O126–Ti268": 1.83, "O131–Ti268": 1.76, "O134–Ti268": 2.38, "O143–Ti268": 1.94, "O203–Ti268": 1.84}}]}}, {"charge": "−1", "formation_energy_eV": {"HSE06": 5.82, "HISS": 6.15, "r²SCAN": 5.48}, "in_HSE06": {"net_spin_moment_mu_B": 1, "atoms": [{"atom": "Ti268", "bonds_angstrom": {"O131": 1.826, "O203": 1.904, "O209": 2.057, "O126": 2.103, "O120": 2.407}, "iao_charge": 1.42}], "new_bonds_angstrom": {"O120–Ti268": 2.41, "O126–Ti268": 2.1, "O131–Ti268": 1.83, "O203–Ti268": 1.9, "O209–Ti268": 2.06}, "largest_move_of_a_host_atom_angstrom": {"within 5 Å": 0.21, "beyond": 0.09}, "hirshfeld_spins": {"Ti268": 0.89}, "hyperfine_couplings_MHz": [{"atom": "Ti268", "isotope": "Ti-47", "isotropic": 39.7, "principal_values": [20.4, 25.7, 73.0]}, {"atom": "Si188", "isotope": "Si-29", "isotropic": -7.9, "principal_values": [-10.3, -6.8, -6.6]}, {"atom": "O203", "isotope": "O-17", "isotropic": 2.8, "principal_values": [-5.5, 5.2, 8.6]}, {"atom": "O126", "isotope": "O-17", "isotropic": 4.2, "principal_values": [-0.6, 6.3, 6.8]}], "localised_orbitals": [{"eV": 3.79, "spin": "up", "filling": 1.0, "share_on_the_near_atoms": 0.98, "largest_shares": {"Ti268": 0.79}}], "included_correction_for_periodic_images_eV": 0.07, "near_atoms_angstrom": {"Ti268": [0.09, 0.08, 0.02], "O203": [-0.35, -0.52, -1.73], "O131": [1.91, 0.18, -0.16], "O126": [-0.06, -1.81, 0.94], "O209": [-0.81, 1.79, -0.68], "O120": [-0.44, 1.62, 1.79], "O137": [-2.7, -0.08, -0.73], "Si180": [-2.27, 1.37, -1.26], "O101": [-2.13, -0.49, 2.04], "Si188": [-0.53, -1.58, -2.86], "Hf7": [3.13, 1.25, 0.85], "O99": [2.16, 0.82, 2.63], "Hf9": [-1.31, 3.29, 0.71], "Hf14": [-1.06, -2.1, 2.79], "O143": [2.46, -2.64, -0.54], "Hf8": [0.99, -3.52, 0.54], "O125": [2.11, 2.96, 1.03]}}, "change of HSE06's formation energy in a cell of twice the area, eV": -0.01, "higher_forms_without_the_electronic_search": {"r²SCAN": [{"eV_higher": 0.06, "net_spin_moment_mu_B": 1, "new_bonds_angstrom": {"O120–Ti268": 2.39, "O126–Ti268": 2.05, "O131–Ti268": 1.92, "O137–Ti268": 2.49, "O203–Ti268": 1.84, "O209–Ti268": 2.14}}, {"eV_higher": 0.3, "net_spin_moment_mu_B": 1, "new_bonds_angstrom": {"O120–Ti268": 2.17, "O126–Ti268": 2.07, "O131–Ti268": 1.79, "Si180–O203": 1.7, "O203–Ti268": 2.26, "O209–Ti268": 2.07}, "broken_bonds_angstrom": {"Si180–O217": 2.68}}]}}, {"charge": "−2", "formation_energy_eV": {"HSE06": 12.19, "HISS": 13.32, "r²SCAN": 10.94}, "in_HSE06": {"net_spin_moment_mu_B": 0, "atoms": [{"atom": "Ti268", "bonds_angstrom": {"O203": 1.873, "O126": 1.966, "O137": 2.095, "O101": 2.163, "O209": 2.275, "O120": 2.537}, "iao_charge": 1.14}], "new_bonds_angstrom": {"Hf2–O131": 2.02, "O101–Ti268": 2.16, "O120–Ti268": 2.54, "O126–Ti268": 1.97, "O137–Ti268": 2.1, "O203–Ti268": 1.87, "O209–Ti268": 2.27}, "largest_move_of_a_host_atom_angstrom": {"within 5 Å": 1.39, "beyond": 0.35}, "localised_orbitals": [{"eV": 4.71, "spin": "up", "filling": 1.0, "share_on_the_near_atoms": 0.95, "largest_shares": {"Ti268": 0.66}}, {"eV": 4.93, "spin": "down", "filling": 1.0, "share_on_the_near_atoms": 0.94, "largest_shares": {"Ti268": 0.55, "Hf10": 0.17}}], "included_correction_for_periodic_images_eV": 0.28, "near_atoms_angstrom": {"Ti268": [-0.84, -0.27, 0.25], "O203": [-0.25, -0.76, -1.46], "O209": [-0.84, 1.82, -0.64], "O126": [-0.03, -1.87, 1.06], "O120": [-0.49, 1.67, 1.84], "O137": [-2.66, 0.08, -0.72], "O101": [-2.02, -0.44, 2.06], "O131": [2.98, -0.34, -0.32], "Si180": [-2.3, 1.55, -1.27], "Si188": [-0.43, -1.65, -2.73], "O99": [2.1, 0.72, 2.55], "Hf7": [3.23, 1.12, 0.86], "O125": [2.04, 2.78, 0.94], "Hf9": [-1.3, 3.31, 0.74], "Hf14": [-1.04, -2.15, 2.86], "Hf8": [0.99, -3.6, 0.56], "O143": [2.43, -2.91, -0.57]}}, "change of HSE06's formation energy in a cell of twice the area, eV": -0.03, "higher_forms_without_the_electronic_search": {"HSE06": [{"eV_higher": 0.3, "net_spin_moment_mu_B": 0, "new_bonds_angstrom": {"O101–Ti268": 2.37, "O120–Ti268": 2.08, "O126–Ti268": 1.92, "O131–Ti268": 1.85, "Si180–O203": 1.64, "O209–Ti268": 2.23}, "broken_bonds_angstrom": {"Si180–O217": 2.85}}], "r²SCAN": [{"eV_higher": 0.11, "net_spin_moment_mu_B": 0, "new_bonds_angstrom": {"O101–Ti268": 2.4, "O120–Ti268": 2.06, "O126–Ti268": 1.93, "O131–Ti268": 1.83, "Si180–O203": 1.65, "O209–Ti268": 2.18}, "broken_bonds_angstrom": {"Si180–O217": 2.83}}]}}], "to_add_to_HSE06's_formation_energies_eV": {"with Hf from monoclinic HfO₂ that is in equilibrium with the element O": -10.91}, "charges_tried_and_not_held": {"r²SCAN": {"−3": "an electron lay in the stack's own empty states, wholly or in part", "−4": "an electron lay in the stack's own empty states, wholly or in part"}}, "agreement_of_the_functionals": {"formation_energies_of_one_sign": "3 of 3"}, "run_times": ["r²SCAN relaxation in our DFT code (267 atoms): 128 s on 16 vCPUs (AMD EPYC).", "search of the defect's forms with the learned potential PET-MAD, 2 runs (267 atoms): 205 to 251 s each on 16 vCPUs (AMD EPYC).", "r²SCAN single point with a search for lower states in our DFT code (267 atoms): 174 s on 32 vCPUs (AMD EPYC).", "r²SCAN rough single points on the proposed forms in our DFT code, 2 runs (267 atoms): 240 to 321 s each on 16 vCPUs (AMD EPYC 9755).", "r²SCAN relaxation in our DFT code, 29 runs (267 atoms): 12 to 58 s each on one H100.", "relaxations with a learned potential, and not DFT, 6 runs (267 atoms): 8 to 18 s each on one shared H100.", "r²SCAN single point with a search for lower states in our DFT code, 7 runs (267 atoms): 22 to 54 s each on one H100.", "HSE06 relaxation in our DFT code (267 atoms): 445 s on 32 vCPUs (AMD EPYC).", "HSE06 single point with a search for lower states in our DFT code (267 atoms): 61 s on one H200.", "HSE06 relaxation in our DFT code, 9 runs (267 to 534 atoms): 23 to 222 s each on one H100.", "HSE06 single point with a search for lower states in our DFT code, 6 runs (267 atoms): 64 to 336 s each on one H100.", "HISS single point with a search for lower states in our DFT code, 3 runs (267 atoms): 87 to 204 s each on one H100.", "HISS single point with a search for lower states in our DFT code (267 atoms): 89 s on one H200.", "TASK single point with a search for lower states in our DFT code, 3 runs (267 atoms): 19 to 76 s each on one H100.", "TASK single point with a search for lower states in our DFT code (267 atoms): 20 s on one H200."]}